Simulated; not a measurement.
{"material": "amorphous Si₄₈Y₃₆Al₁₆ oxide", "nominal_atomic_percent": {"Al": 5.84, "O": 63.5, "Si": 17.52, "Y": 13.14}, "how_its_cells_were_made": "The learned potential PET-MAD-S 1.6 cooled 6 melts of about 100 atoms (starting temperature 3800 to 4400 K) at 85 to 97 K/ps, with its pressure corrected to DFT's, to 45% of their starting temperature, and then to 300 K in a few ps. VASP, in r²SCAN+rVV10 without spin, then relaxed each glass's atoms and volume at 0 K. Springs kept the hot anions from pairing. So fast a quench leaves more disorder than a real glass has, and the composition may really crystallise or unmix.", "cell": "Number 4 of 6. One cell's values scatter about the glass's.", "atoms_in_the_cell": {"Al": 5, "O": 63, "Si": 18, "Y": 13}, "structure": {"method": "A learned potential's quench, last relaxed in r²SCAN+rVV10 by our DFT code.", "cubic_cell_side_angstrom": 10.927, "positions_angstrom": {"Al": [[2.01, 2.51, 8.87], [9.07, 0.82, 1.44], [5.41, 8.13, 4.3], [5.68, 5.04, 2.64], [2.42, 6.28, 3.79]], "O": [[10.77, 0.78, 1.19], [5.29, 9.71, 5.27], [6.18, 7.24, 5.68], [6.73, 5.22, 9.92], [8.0, 7.73, 1.39], [4.45, 9.02, 2.89], [5.45, 6.75, 2.93], [3.61, 7.16, 4.81], [4.63, 1.87, 0.81], [9.95, 8.73, 10.92], [4.64, 7.66, 0.49], [7.13, 8.57, 3.69], [5.85, 1.31, 4.27], [9.41, 5.57, 0.56], [1.72, 1.62, 7.38], [4.1, 2.72, 5.93], [4.56, 8.62, 7.6], [5.93, 5.19, 7.45], [6.25, 10.66, 7.66], [8.45, 1.12, 6.03], [4.7, 3.73, 9.33], [9.19, 0.7, 9.21], [9.66, 3.79, 2.36], [0.88, 10.29, 10.04], [1.66, 6.92, 7.45], [8.3, 10.23, 1.52], [8.19, 1.96, 0.45], [2.44, 0.56, 0.75], [3.4, 1.57, 9.42], [4.62, 10.4, 10.39], [9.69, 8.49, 3.53], [7.38, 7.66, 8.05], [1.31, 9.19, 3.41], [4.65, 4.68, 1.26], [10.56, 5.61, 8.6], [1.41, 7.64, 10.29], [10.66, 8.6, 8.41], [1.84, 9.66, 7.4], [8.7, 6.46, 6.2], [0.15, 8.47, 5.79], [2.91, 6.88, 2.16], [0.87, 2.1, 10.14], [0.88, 4.72, 6.28], [3.89, 0.19, 7.07], [8.11, 9.14, 6.07], [4.36, 6.37, 9.11], [0.67, 6.66, 4.05], [1.77, 4.51, 0.62], [7.52, 9.25, 10.11], [8.93, 1.25, 3.15], [1.85, 4.31, 8.67], [2.65, 1.82, 3.3], [8.68, 6.13, 3.21], [10.78, 2.89, 4.46], [9.11, 3.44, 9.48], [8.96, 3.8, 6.82], [2.0, 0.31, 5.26], [6.89, 2.15, 9.21], [7.19, 4.56, 1.84], [8.3, 3.38, 4.48], [5.38, 3.95, 3.94], [6.51, 2.86, 6.24], [2.5, 4.54, 3.77]], "Si": [[0.86, 8.38, 7.22], [7.59, 7.63, 6.42], [8.43, 2.0, 9.72], [5.04, 9.96, 6.84], [0.26, 8.26, 4.15], [0.93, 0.68, 0.05], [8.13, 2.7, 6.01], [5.41, 2.71, 4.95], [5.42, 5.13, 8.97], [2.27, 0.19, 6.81], [0.33, 8.76, 9.99], [8.72, 5.08, 1.89], [8.43, 9.01, 0.48], [8.34, 7.77, 2.98], [0.98, 5.38, 7.74], [9.48, 2.69, 3.57], [4.35, 7.64, 2.05], [3.86, 0.79, 10.8]], "Y": [[10.83, 4.31, 10.51], [6.19, 3.3, 0.19], [7.44, 10.74, 4.5], [2.85, 10.65, 3.34], [8.37, 9.98, 8.11], [3.03, 3.36, 1.94], [9.99, 5.11, 5.09], [5.17, 1.98, 7.92], [1.97, 2.78, 5.11], [4.33, 6.61, 6.76], [8.32, 5.33, 8.3], [2.92, 6.19, 10.88], [5.5, 8.57, 9.64]]}}, "density": {"method": "The volume that VASP's r²SCAN+rVV10 gave after the learned potential's quench.", "known_error": "It was 4% from the measured density (root mean square) in 45 oxide glasses and dense films.", "g_per_cm3": 3.57}, "thermal_conductivity": {"method": "Calculated by the harmonic theory of Allen and Feldman, in r²SCAN+rVV10 without spin, by our plane-wave PAW DFT code. That relaxed the cell's atoms again at its volume, to 0.003 eV/Å, and found its force constants by perturbation theory, at 500 eV and Γ. They were interpolated to 4×4×4 wavevectors, with the long-ranged forces of the Born charges. A mode's diffusivity sums its couplings to the others by the heat flux, and we gave that sum's delta function a Gaussian's standard deviation of 1.4 meV, which is four spacings of the lower half of the modes. The modes have Bose–Einstein statistics, and the structure is frozen at every temperature. Anharmonicity, the long free paths of sound waves, any electrons' heat and a film's interfaces are left out.", "known_error": "It usually reads low, and it failed its check on films. For about 55 bulk oxide glasses at room temperature, it gave a median 0.8 of the measured value, and 0.65 to 1.1 for eight in ten. About a quarter of those were measured as diffusivities, which we multiplied by our own heat capacities. For 19 oxide and nitride films the median was 0.8 too, but that range was 0.5 to 1.6, and it predicted the changes between one laboratory's films no better than assuming none. In–Zn and In–Ga–Zn oxides read 0.45 to 0.75, and no oxide of Hf or Zr could be checked. Other temperatures are nearly unchecked, and the cold values can be much lower still, as Si₃N₄'s was at 100 K.", "at_300_k_w_per_m_k": 0.758, "along_x_y_and_z_at_300_k_w_per_m_k": [0.692, 0.82, 0.764], "by_temperature_w_per_m_k": {"100 K": 0.407, "150 K": 0.548, "200 K": 0.643, "250 K": 0.709, "300 K": 0.758, "400 K": 0.824, "500 K": 0.864, "600 K": 0.89}}, "dielectric_response": {"method": "Perturbation theory in r²SCAN+rVV10 by our DFT code, on a shifted 2×2×2 mesh, with the ions' part from the harmonic modes at Γ. One soft mode can dominate that part in a cell.", "known_error": "These weren't themselves checked against measurements. In 356 oxide cells both constants were a median 2% above those of a method in VASP, whose static constant erred by about 25% against measured oxides. That one was 1.6 to 1.8 times too high for five of nine films with much La or Zr, and only 0.4 to 0.6 of the four highest measured constants, those of Nb₂O₅, SrTa₂O₆, LaLuO₃ and a bismuth borate.", "electronic_dielectric_constant": 2.89, "static_dielectric_constant": 9.59, "mean_born_charges_e": {"Al": 2.81, "O": -1.89, "Si": 3.19, "Y": 3.65}}, "run_times": ["r²SCAN+rVV10 relaxation, perturbation theory with a field and Allen–Feldman sums in our DFT code (99 atoms): 390 s on 16 vCPUs (AMD EPYC)."]}